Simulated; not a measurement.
{"formula": "Nb3In", "space_group": "P4/mmm", "property": "Bader charges", "method": {"name": "r²SCAN, with Bader's analysis of the density", "program": "our DFT code", "known_error": "In our tests on over 100 crystals, our DFT code's and VASP's mean charges of an element differed by 0.01 e in the median, and by about 0.3 e at most, in perchlorates, where our DFT code's match a calculation with all the electrons."}, "notes": ["Sites are numbered by element in the order of the structure's list, and are given only where an element's atoms differ by 0.05 e or more.", "A Bader charge is not an oxidation state: in a salt it's usually smaller, and in an alloy it also counts how the atoms share the space.", "Our own script averages the atoms' charges, and gives any maximum of the density on a bond between two like atoms of a non-metal or metalloid to those atoms.", "Electrons between the atoms, as in an electride, count as an atom's unless the density has a maximum there."], "values": {"mean_charges_e": {"Nb": 0.22, "In": -0.65}, "charges_of_unlike_sites_e": {"Nb1": 0.1, "Nb2": 0.27}, "mean_basin_volumes_Å3": {"Nb": 17.8, "In": 21.9}}, "structure": {"cell": {"a": 3.435, "c": 6.39}, "sites": [["Nb", "1a", 0, 0, 0], ["Nb", "2h", 0.5, 0.5, 0.229], ["In", "1b", 0, 0, 0.5]], "relaxed_in": "r²SCAN", "starting_structure": "a calculated one from the Alexandria database"}, "ground_state": {"method": "r²SCAN", "program": "our DFT code", "energy_above_hull_meV_per_atom": 0, "magnetic_order": "none"}, "run_times": {"this_property": ["Our DFT code, r²SCAN single point with Bader charges (4 atoms, 2,744 k-points): 15 s on 4 vCPUs (AMD EPYC)."]}}